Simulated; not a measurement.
{"formula": "InTi3S6", "space_group": "R-3", "property": "orbital make-up of the electronic states", "method": {"name": "r²SCAN, with Löwdin's projections of the states", "program": "our DFT code", "known_error": "In our tests on 61 crystals, our DFT code and VASP agreed within 0.05 eV on a centre and 1 point on a share nine times in ten, but another choice of orbitals often changes a share by 10 to 60% of itself, and typically moves a centre by 0.1 eV, or by 0.3 for an early metal's d and 0.7 for a metal's p."}, "notes": ["Our DFT code projects the states on free atoms' orbitals, made orthogonal by Löwdin's method, and our own script averages over energy, so counts and shares are approximate.", "A shell's centre is the mean energy of the middle 80% of its filled states, over all its element's atoms, and its marks are the means around their 10% and 90% points. Its count includes its share of the bonds, so a formally empty shell has one too.", "Energies are from the Fermi level, and states are counted down to −17 eV. A shell may have gaps between its marks, so its centre is a mean and needn't be a level. Weight in a distant band can pull a mark far out, and the centre too.", "Densities of states are of both spins, and are converged to about 5%, except beside narrow peaks and in dips. Those at the Fermi level are averaged over about 0.1 eV, so beside a steep edge they take in its tail.", "The rest of the states lies in shells that aren't named, such as most elements' outer s, or in no orbital, as between the atoms. Most metals' empty p shells aren't projected on, so their neighbours' counts and shares take in part of that weight.", "These states are calculated without spin–orbit coupling, which would split In 5p."], "structure": {"cell": {"a": 5.931, "c": 22.889}, "sites": [["In", "3a", 0, 0, 0], ["Ti", "3b", 0, 0, 0.5], ["Ti", "6c", 0, 0, 0.1689], ["S", "18f", 0.001, 0.3359, 0.7711]], "relaxed_in": "r²SCAN", "starting_structure": "a calculated one from the Open Quantum Materials Database"}, "values": {"filled_shells": {"In 5s": {"electrons_per_atom": 1.9, "centre_eV": -3.36, "lower_mark_eV": -6.1, "upper_mark_eV": -1.0}, "In 5p": {"electrons_per_atom": 0.9, "centre_eV": null, "lower_mark_eV": null, "upper_mark_eV": -1.9}, "Ti 3d": {"electrons_per_atom": 2.7, "centre_eV": -3.55, "lower_mark_eV": null, "upper_mark_eV": -0.8}, "S 3p": {"electrons_per_atom": 4.6, "centre_eV": -3.62, "lower_mark_eV": -5.4, "upper_mark_eV": -1.9}}, "states_at_the_fermi_level_per_eV_per_atom": 0.38, "mean_states_per_eV_per_atom_in_ranges_from_the_fermi_level": {"−1.5 to 0 eV": 0.23, "−0.3 to 0 eV": 0.32, "0 to 0.3 eV": 0.52, "0 to 1.5 eV": 0.88}, "shares_at_the_fermi_level_percent": {"Ti 3d": 79, "S 3p": 13, "In 5p": 3, "the rest": 4}, "states_at_the_fermi_level_per_eV_per_atom_of_its_element": {"In 5s": 0.014, "In 5p": 0.13, "Ti 3d": 1.01, "S 3p": 0.086}}, "ground_state": {"method": "r²SCAN", "program": "our DFT code", "energy_above_hull_meV_per_atom": 38, "magnetic_order": "none"}, "notes_on_the_results": {"notes": ["Part of In 5p lies far down, among the s bands, which pull its lower mark down to −13.6 eV, and can pull its centre too, which comes out at −6.05 eV, so neither is given as a value.", "Part of Ti 3d lies far down, among the s bands, which pull its lower mark down to −8.3 eV, so that isn't given as a value.", "Within 1.5 eV of the Fermi level the density of states, per eV and atom and averaged over about 0.1 eV, is highest (1.70) at +1.30 eV. Within 1.5 eV of the Fermi level it is lowest (0.059) at −0.50 eV."]}, "run_times": {"this_property": ["Our DFT code, r²SCAN single point with density of states (10 atoms, 7×7×7 k-mesh, 13×13×13 k-mesh for the density of states): 28 s on 16 vCPUs (AMD EPYC)."]}}